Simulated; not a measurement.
{"formula": "Cs4MnSb2Br12", "space_group": "R-3m", "property": "Bader charges", "method": {"name": "r²SCAN+U+rVV10 (U = 1.7 eV on Mn), with Bader's analysis of the density", "program": "our DFT code", "known_error": "In our tests on over 100 crystals, our DFT code's and VASP's mean charges of an element differed by 0.01 e in the median, and by about 0.3 e at most, in perchlorates, where our DFT code's match a calculation with all the electrons."}, "notes": ["Sites are numbered by element in the order of the structure's list, and are given only where an element's atoms differ by 0.05 e or more.", "A Bader charge is not an oxidation state: in a salt it's usually smaller, and in an alloy it also counts how the atoms share the space.", "Our own script averages the atoms' charges, and gives any maximum of the density on a bond between two like atoms of a non-metal or metalloid to those atoms.", "The values leave out spin–orbit coupling.", "The remaining notes are on the crystal's structure and ground state.", "In our tests on five chlorides and bromides, the gap in r²SCAN with a U was up to 1.5 eV too narrow.", "r²SCAN+U+rVV10 can choose the wrong magnetic order, or give one to a crystal that really has none."], "structure": {"cell": {"a": 7.791, "c": 38.227}, "sites": [["Cs", "6c", 0, 0, 0.1233], ["Cs", "6c", 0, 0, 0.3738], ["Mn", "3a", 0, 0, 0], ["Sb", "6c", 0, 0, 0.2449], ["Br", "18h", 0.1606, 0.8394, 0.9597], ["Br", "18h", 0.1648, 0.8352, 0.2071]], "relaxed_in": "r²SCAN+U+rVV10 (U = 1.7 eV on Mn)", "starting_structure": "a guess, made by putting other elements into another crystal's structure, and relaxing or resizing it with learned potentials"}, "values": {"mean_charges_e": {"Cs": 0.87, "Mn": 1.35, "Sb": 1.42, "Br": -0.64}, "charges_of_unlike_sites_e": {"Br1": -0.7, "Br2": -0.57}, "mean_basin_volumes_Å3": {"Cs": 39.3, "Mn": 11.9, "Sb": 20.2, "Br": 38.3}}, "ground_state": {"method": "r²SCAN+U+rVV10", "program": "our DFT code", "energy_above_hull_meV_per_atom": 5, "magnetic_order": "antiferromagnetic"}, "notes_on_the_results": {"notes": ["The remaining notes are on the crystal's structure and ground state.", "The spins lie 7.8 Å or more apart and hardly couple, so they would be paramagnetic at all but the lowest temperatures."]}, "run_times": {"this_property": ["Our DFT code, r²SCAN+U+rVV10 single point with Bader charges (38 atoms, 64 k-points, spin-polarised): 4.9 min on 16 vCPUs (Intel Xeon)."]}}